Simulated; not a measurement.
{"formula": "Sr3ZnSb2O9", "space_group": "P-3m1", "property": "Seebeck coefficient against doping and temperature", "of": {"carriers": "electrons"}, "method": {"name": "Boltzmann equation at a constant relaxation time, on r²SCAN's bands with spin–orbit coupling", "program": "The DFT code and BoltzTraP2 26.3.1", "known_error": "In our only tests with gaps over 1 eV in r²SCAN, on three oxides and TiCoSb, whose gaps reach 2.2 eV, it fell short of all 14 measured coefficients, typically by a third."}, "notes": ["BoltzTraP2 interpolated the bands from 129 k-points that symmetry leaves distinct, and misses further points near the edges by about 3 meV.", "Each mass is that of one parabolic band with as many electrons and the same conductivity or Seebeck coefficient.", "The values without an axis are for grains of all orientations side by side.", "While one sign of carrier conducts, the coefficient depends on how the relaxation time changes with energy, and not on its length. The second set of values has scattering in proportion to the density of states, which in doped crystals missed measurements by more, nearly always falling short, and sometimes had the wrong sign.", "The highest power factor is sought among the dopings of 10¹⁷ to 10²¹ per cm³ that give the coefficient the carriers' own sign, and leave the Fermi level within 0.5 eV of the gap.", "Doping only moves the Fermi level in the static crystal's bands, which is crude at 10²¹ per cm³. Phonon drag and polarons are left out, and whether the crystal can be so doped or so heated isn't calculated.", "The remaining notes are on the crystal's structure and ground state.", "The gap of an oxide of Zn, Cd, In or tetravalent Sn in r²SCAN is often half the real one."], "caution": "Some of these results are doubtful; see the notes after them.", "values": {"net_doping_per_cm3": [1e+18, 1e+19, 1e+20, 1e+21], "seebeck_coefficient_microvolt_per_K": {"300 K": [-312, -135, -36, null], "600 K": [-402, -212, -70, null], "900 K": [-456, -262, -101, null]}, "seebeck_coefficient_with_scattering_by_density_of_states_microvolt_per_K": {"300 K": [-263, -98, -19, null], "600 K": [-352, -166, -40, null], "900 K": [-404, -212, -61, null]}, "seebeck_coefficient_by_axis_microvolt_per_K": {"a": {"300 K": [-312, -135, -36, null], "600 K": [-403, -213, -71, null], "900 K": [-457, -264, -102, null]}, "c": {"300 K": [-311, -134, -35, null], "600 K": [-401, -211, -68, null], "900 K": [-454, -260, -98, null]}}, "conductivity_over_relaxation_time_1e18_per_ohm_m_s": {"300 K": [0.11, 1.1, 9.9, null], "600 K": [0.11, 1.1, 9.8, null], "900 K": [0.11, 1.0, 9.6, null]}, "conductivity_over_relaxation_time_by_axis_1e18_per_ohm_m_s": {"a": {"300 K": [0.12, 1.1, 10, null], "600 K": [0.11, 1.1, 10, null], "900 K": [0.11, 1.1, 10, null]}, "c": {"300 K": [0.11, 1.0, 9.1, null], "600 K": [0.1, 1.0, 9.0, null], "900 K": [0.098, 0.97, 8.8, null]}}, "undoped_seebeck_coefficient_microvolt_per_K": {"900 K": -645}, "undoped_seebeck_coefficient_with_scattering_by_density_of_states_microvolt_per_K": {"900 K": -793}, "undoped_seebeck_coefficient_by_axis_microvolt_per_K": {"a": {"900 K": -596}, "c": {"900 K": -763}}, "undoped_conductivity_over_relaxation_time_1e18_per_ohm_m_s": {"900 K": 0.0012}, "undoped_conductivity_over_relaxation_time_by_axis_1e18_per_ohm_m_s": {"a": {"900 K": 0.0013}, "c": {"900 K": 0.0011}}, "undoped_carriers_of_each_sign_per_cm3": {"900 K": 1.1e+16}, "fermi_level_above_the_conduction_band_bottom_eV": {"300 K": [-0.02, 0.06, 0.3, null], "600 K": [-0.11, 0.03, 0.29, null], "900 K": [-0.22, -0.02, 0.28, null]}, "conductivity_mass_in_electron_masses": {"300 K": [0.25, 0.25, 0.28, null], "600 K": [0.26, 0.26, 0.29, null], "900 K": [0.27, 0.27, 0.29, null]}, "seebeck_mass_in_electron_masses": {"300 K": [0.24, 0.24, 0.26, null], "600 K": [0.25, 0.25, 0.26, null], "900 K": [0.25, 0.25, 0.26, null]}, "highest_power_factor_over_relaxation_time_1e10_W_per_m_K2_s": {"300 K": 2.0, "600 K": 5.6, "900 K": 10}, "doping_at_that_power_factor_per_cm3": {"300 K": 1e+19, "600 K": 3e+19, "900 K": 6e+19}, "seebeck_coefficient_at_that_power_factor_microvolt_per_K": {"300 K": -135, "600 K": -135, "900 K": -134}, "gap_of_these_bands_eV": 1.52}, "structure": {"cell": {"a": 5.648, "c": 6.961}, "sites": [["Sr", "1a", 0, 0, 0], ["Sr", "2d", "1/3", "2/3", 0.3504], ["Zn", "1b", 0, 0, 0.5], ["Sb", "2d", "1/3", "2/3", 0.8281], ["O", "3e", 0.5, 0, 0], ["O", "6i", 0.1691, 0.8309, 0.6753]], "relaxed_in": "r²SCAN", "starting_structure": "a calculated one, made by putting other elements into a structure from the Materials Project or the Crystallography Open Database and relaxing it with the learned potential PET-OMat"}, "ground_state": {"method": "r²SCAN", "program": "dft", "energy_above_hull_meV_per_atom": 21, "magnetic_order": "none"}, "notes_on_the_results": {"notes": ["The bands have a gap of 1.52 eV, against a gap of 1.53 eV without spin–orbit coupling.", "Within 0.3 eV of their bottom, the conduction bands have minima at Γ (one valley).", "The undoped values hang on the gap, and the coefficient above all on the assumption that electrons and holes have the same relaxation time. At 900 K they hold only for a perfect crystal, since a real one's defects can outnumber so few carriers. At 900 K the coefficient can be tens of μV/K off, since the sums count no state over 18 kT from the Fermi level. At 300 and 600 K the gap is too wide for the sums to give them.", "A null Seebeck coefficient at one doping is where the Fermi level would lie over 0.5 eV beyond the gap, which wasn't calculated."]}, "run_times": {"this_property": ["r²SCAN+SOC single point with band energies, 3 runs (15 atoms, 4×4×4 k-mesh): from 16 s (bands at 12 k-points) to 29 s (bands at 122 k-points) on 16 vCPUs (Intel Xeon), summing to 62 s.", "BoltzTraP2, band interpolation and Boltzmann transport (15 atoms, 11 bands, 129 irreducible k-points): 5 s on 4 vCPUs (Intel Xeon).", "BoltzTraP2, band interpolation and search for valleys (15 atoms, 11 bands, 129 irreducible k-points): 2 s on 4 vCPUs (Intel Xeon).", "Together these used 17 vCPU-minutes."]}}